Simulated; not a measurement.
{"formula": "BiInTe", "space_group": "Pnma", "property": "quasiparticle band gap", "method": {"name": "G₀W₀ from r²SCAN, without phonons or spin–orbit coupling, but for the values that name the coupling", "program": "dft", "known_error": "In our tests on nine simple compounds of Tl, Pb or Bi, G₀W₀ from r²SCAN was 0.3 eV too wide on average with spin–orbit coupling."}, "notes": ["For the gap with spin–orbit coupling, each band edge is moved as the coupling moves it in r²SCAN.", "The DFT code gives the quasiparticle levels, and our own scripts extrapolate them in plane waves and k-points and interpolate them onto a denser mesh of k-points.", "Coordinates of k are in the reciprocal axes of the conventional cell.", "The remaining notes are on the crystal's structure and ground state.", "The ground state's two gaps alone don't show whether spin–orbit coupling has inverted the bands."], "structure": {"cell": {"a": 17.417, "b": 4.414, "c": 5.393}, "sites": [["Bi", "4c", 0.0322, 0.25, 0.1655], ["In", "4c", 0.1699, 0.25, 0.8651], ["Te", "4c", 0.3261, 0.25, 0.0216]], "relaxed_in": "r²SCAN+rVV10", "starting_structure": "a calculated one from the Open Quantum Materials Database"}, "values": {"band_gap_eV": 1.04, "gap_type": "direct", "valence_top_at": "near k = (0, 0, 0.21)", "conduction_bottom_at": "near k = (0, 0, 0.21)", "least_direct_gap_eV": 1.04, "numerical_error_eV": 0.06, "quasiparticle_weight_at_valence_top": 0.77, "quasiparticle_weight_at_conduction_bottom": 0.78, "gap_between_the_same_states_in_r²SCAN_eV": 0.81, "gap_between_the_same_states_with_bare_exchange_eV": 4.5, "band_gap_with_spin_orbit_eV": 0.51, "gap_type_with_spin_orbit": "indirect, but nearly direct", "least_direct_gap_with_spin_orbit_eV": 0.54}, "ground_state": {"method": "r²SCAN+rVV10", "program": "dft", "energy_above_hull_meV_per_atom": 0, "band_gap_eV": 0.76, "band_gap_with_spin_orbit_eV": 0.27, "magnetic_order": "none"}, "notes_on_the_results": {"notes": ["G₀W₀ starts from r²SCAN without rVV10, whose gap on this structure is 0.77 eV.", "On 36 k-points, with the screening and the empty bands cut off at 100 eV, G₀W₀'s gap is an unconverged 1.03 eV. Extrapolating the mesh, from 18 and 36 points, changes that by −0.01 eV. Extrapolating the basis, by runs with harder PAW files and cutoffs of up to 260 eV on a coarser mesh, and by a remainder that is fitted to higher cutoffs in small cells, changes it by +0.02 eV. An edge lies between the mesh's points, where the correction is interpolated. The numerical error is about ±0.06 eV, mostly from the basis.", "With the coupling, r²SCAN's least direct gap is 0.30 eV. Its bands are taken not to be inverted, since the states on the gap's two sides don't exchange their weights on the elements."]}, "run_times": {"this_property": ["G₀W₀@r²SCAN quasiparticle energies with their ground state, 2 runs (12 atoms): 26 s (18 k-points, 1,029 bands, 100 eV screening cutoff) and 49 s (4 k-points, 2,115 bands, 165 eV screening cutoff) on 16 vCPUs (AMD EPYC).", "G₀W₀@r²SCAN quasiparticle energies with their ground state, 2 runs (12 atoms): 98 s (36 k-points, 1,029 bands, 100 eV screening cutoff) and 3.7 min (4 k-points, 4,067 bands, 260 eV screening cutoff) on 60 vCPUs (Intel Xeon).", "G₀W₀@r²SCAN quasiparticle energies with their ground state, 2 runs (12 atoms, 4 k-points): 48 s (1,029 bands, 100 eV screening cutoff) and 98 s (1,133 bands, 105 eV screening cutoff) on 4 vCPUs (AMD EPYC).", "r²SCAN+rVV10 single point with band energies, 2 runs (12 atoms, 60 k-points): 15 s (bands at 1 k-point) and 18 s (bands at 12 k-points) on 4 vCPUs (AMD EPYC).", "r²SCAN single point, 2 runs (12 atoms): 11 s (24 k-points) and 23 s (112 k-points) on 4 vCPUs (AMD EPYC).", "r²SCAN single point with band energies (12 atoms, 60 k-points, bands at 84 k-points): 13 s on 16 vCPUs (Intel Xeon).", "r²SCAN single point with band energies, 3 runs (12 atoms): from 16 s (60 k-points, bands at 1 k-point) to 18 s (60 k-points, bands at 11 k-points) on 4 vCPUs, summing to 50 s.", "r²SCAN+SOC single point with band energies (12 atoms, 40 k-points, with a search for the band edges over many further k-points): 3 s on one H100 GPU.", "r²SCAN+SOC single point with band energies (12 atoms, 40 k-points, bands at 9 k-points): 23 s on 16 vCPUs (Intel Xeon).", "Together these used 6.1 vCPU-hours and 3 s of an H100."]}}